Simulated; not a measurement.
{"formula": "SrSi(PO4)2", "space_group": "C2/m", "property": "dielectric response", "method": {"name": "r²SCAN perturbation theory, at 0 K", "program": "dft", "known_error": "In our tests against measurements, in r²SCAN, electronic permittivities of main-group and closed-shell compounds were typically 4% too high (65 crystals), and static ones under 20 were 4% off (85, mostly measured at room temperature)."}, "notes": ["The indices and the reflectance, at normal incidence, hold well below the gap and above the vibrations, and the polarisability is by Clausius and Mossotti's relation. A single permittivity is a mean over directions, and the single index and the reflectance follow from the mean electronic permittivity. The principal indices are listed lowest first, and the birefringence is their spread.", "Tensors have x along a and y in the plane of a and b, and a Born tensor is that of the atom at its site's listed position, with a row for each direction of the field. An element's sites are numbered in the structure's order.", "The listed frequencies are harmonic, at Γ and transverse, with each degenerate set given once. Stability away from Γ wasn't calculated.", "The remaining notes are on the crystal's structure and ground state.", "The gap in r²SCAN is typically 20 to 30% too narrow, by our tests."], "structure": {"cell": {"a": 7.774, "b": 4.973, "c": 7.264, "beta": 94.26}, "sites": [["Sr", "2a", 0, 0, 0], ["Si", "2c", 0, 0, 0.5], ["P", "4i", 0.3654, 0, 0.7017], ["O", "4i", 0.2199, 0, 0.5502], ["O", "4i", 0.3135, 0, 0.8977], ["O", "8j", 0.0213, 0.2471, 0.3238]], "relaxed_in": "r²SCAN", "starting_structure": "a calculated one from the Open Quantum Materials Database"}, "values": {"static_permittivity": 9.19, "electronic_permittivity": 2.7, "ionic_permittivity": 6.5, "refractive_index": 1.64, "principal_refractive_indices": [1.631, 1.647, 1.649], "birefringence": 0.018, "reflectance_below_the_gap": 0.059, "electronic_polarisability_Å3_per_formula_unit": 12.1, "static_permittivity_tensor": [[7.63, 0, 0.04], [0, 13.2, 0], [0.04, 0, 6.72]], "electronic_permittivity_tensor": [[2.66, 0, -0.01], [0, 2.71, 0], [-0.01, 0, 2.72]], "born_charges_e": [{"site": "Sr", "mean": 2.55, "tensor": [[2.38, 0, 0.05], [0, 2.46, 0], [-0.18, 0, 2.82]]}, {"site": "Si", "mean": 4.24, "tensor": [[4.42, 0, -0.6], [0, 4.43, 0], [0.53, 0, 3.85]]}, {"site": "P", "mean": 3.55, "tensor": [[3.47, 0, 0.25], [0, 3.7, 0], [-0.16, 0, 3.48]]}, {"site": "O1", "mean": -1.73, "tensor": [[-2.44, 0, -0.79], [0, -1.15, 0], [-0.71, 0, -1.6]]}, {"site": "O2", "mean": -1.6, "tensor": [[-1.52, 0, 0.29], [0, -1.29, 0], [0.36, 0, -1.99]]}, {"site": "O3", "mean": -1.81, "tensor": [[-1.46, -0.66, 0.26], [-0.7, -2.35, 0.38], [0.17, 0.36, -1.62]]}], "infrared_active_frequencies_cm-1": [79, 103, 176, 206, 261, 304, 431, 440, 473, 502, 548, 617, 639, 727, 991, 1028, 1093, 1156], "permittivity_that_each_adds": [2.27, 0.7, 0.84, 0.06, 0.19, 0.0, 0.94, 0.1, 0.34, 0.0, 0.15, 0.25, 0.01, 0.09, 0.23, 0.07, 0.11, 0.16], "other_optical_frequencies_cm-1": [128, 208, 224, 261, 300, 418, 494, 526, 559, 587, 681, 957, 1016, 1079, 1226], "highest_polar_longitudinal_frequency_cm-1": 1268}, "ground_state": {"method": "r²SCAN", "program": "dft", "energy_above_hull_meV_per_atom": 0, "magnetic_order": "none"}, "notes_on_the_results": {"notes": ["Of the 6.50 that the ions add to the mean permittivity, 2.27 comes from the vibration at 79 cm⁻¹ (kinetic energy 67% Sr and 23% O), 0.94 from that at 431 cm⁻¹ (49% Si and 45% O) and 0.84 from that at 176 cm⁻¹ (67% Sr and 25% O). The polar vibrations' mean frequency, weighted by what each adds and taken over inverse squares, is 118 cm⁻¹.", "The lowest optical vibration's kinetic energy is 67% Sr and 23% O, and the highest one's 60% O and 40% P.", "The structure's symmetry forbids piezoelectricity."]}, "run_times": {"this_property": ["r²SCAN DFPT Γ-point phonons, permittivity and Born charges with their ground state (12 atoms, 64 k-points, further k-points of its own for the field's response): 16 s on 16 vCPUs (AMD EPYC)."]}}